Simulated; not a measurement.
{"formula": "AgBiSnS3", "space_group": "P2_1/m", "property": "Seebeck coefficient against doping and temperature", "of": {"carriers": "electrons"}, "method": {"name": "Boltzmann equation at a constant relaxation time, on HSE06's bands with spin–orbit coupling, as our own script fitted them to its levels and r²SCAN's", "program": "The DFT code and BoltzTraP2 26.3.1", "known_error": "In our tests on 16 doped crystals with gaps under 1 eV in r²SCAN, it missed 66 measured coefficients by 20 μV/K in the median, and nine in ten by under 70. Our checks add no k-points between the lines that a note describes, so a value can occasionally be off by several times what they show, above all where many bands cross near an edge, as in a supercell."}, "notes": ["Each mass is that of one parabolic band with as many electrons and the same conductivity or Seebeck coefficient.", "The values without an axis are for grains of all orientations side by side. In so low a symmetry the axes are the conductivity's principal ones, which are found anew at each doping and temperature.", "While one sign of carrier conducts, the coefficient depends on how the relaxation time changes with energy, and not on its length. The second set of values has scattering in proportion to the density of states, which in doped crystals missed measurements by more, nearly always falling short, and sometimes had the wrong sign.", "Doping only moves the Fermi level in the static crystal's bands, which is crude at 10²¹ per cm³. Phonon drag and polarons are left out, and whether the crystal can be so doped or so heated isn't calculated.", "The remaining notes are on the crystal's structure and ground state.", "r²SCAN+rVV10 puts Cu's and Ag's filled d levels too high, so such a compound's gap is typically 0.6 to 1.1 eV too narrow, and can close.", "With spin–orbit coupling a gap in r²SCAN+rVV10 is usually too narrow, so it needn't be nearer the real one than the gap without."], "caution": "Some of these results are doubtful; see the notes after them.", "structure": {"cell": {"a": 8.825, "b": 3.921, "c": 8.514, "beta": 98.43}, "sites": [["Ag", "2e", 0.1026, 0.25, 0.0695], ["Bi", "2e", 0.6408, 0.25, 0.6802], ["Sn", "2e", 0.7696, 0.25, 0.2168], ["S", "2e", 0.336, 0.25, 0.581], ["S", "2e", 0.3904, 0.25, 0.1118], ["S", "2e", 0.9998, 0.25, 0.7562]], "relaxed_in": "r²SCAN+rVV10", "starting_structure": "a calculated one from the Alexandria database"}, "values": {"net_doping_per_cm3": [1e+18, 1e+19, 1e+20, 1e+21], "seebeck_coefficient_microvolt_per_K": {"300 K": [-541, -344, -159, -64], "600 K": [-645, -448, -257, -104], "900 K": [-687, -505, -310, -131]}, "seebeck_coefficient_with_scattering_by_density_of_states_microvolt_per_K": {"300 K": [-498, -303, -123, -26], "600 K": [-581, -383, -191, -49], "900 K": [-616, -436, -242, -78]}, "seebeck_coefficient_by_axis_microvolt_per_K": {"best conducting": {"300 K": [-535, -338, -147, -62], "600 K": [-626, -429, -238, -101], "900 K": [-680, -492, -299, -127]}, "second": {"300 K": [-553, -356, -173, -63], "600 K": [-655, -458, -265, -103], "900 K": [-684, -508, -312, -132]}, "third": {"300 K": [-532, -337, -170, -73], "600 K": [-684, -487, -298, -113], "900 K": [-712, -534, -337, -140]}}, "conductivity_over_relaxation_time_1e18_per_ohm_m_s": {"300 K": [0.041, 0.41, 3.9, 35], "600 K": [0.037, 0.37, 3.6, 32], "900 K": [0.034, 0.33, 3.3, 29]}, "conductivity_over_relaxation_time_by_axis_1e18_per_ohm_m_s": {"best conducting": {"300 K": [0.066, 0.66, 6.1, 45], "600 K": [0.053, 0.53, 5.0, 41], "900 K": [0.045, 0.44, 4.3, 36]}, "second": {"300 K": [0.045, 0.44, 4.4, 43], "600 K": [0.044, 0.44, 4.4, 40], "900 K": [0.042, 0.41, 4.1, 36]}, "third": {"300 K": [0.013, 0.13, 1.2, 16], "600 K": [0.014, 0.14, 1.4, 15], "900 K": [0.015, 0.15, 1.5, 14]}}, "undoped_seebeck_coefficient_microvolt_per_K": {"600 K": -18, "900 K": -57}, "undoped_seebeck_coefficient_with_scattering_by_density_of_states_microvolt_per_K": {"600 K": 105, "900 K": 30}, "undoped_seebeck_coefficient_by_axis_microvolt_per_K": {"best conducting": {"600 K": 173, "900 K": 77}, "second": {"600 K": -289, "900 K": -222}, "third": {"600 K": 58, "900 K": -83}}, "undoped_conductivity_over_relaxation_time_1e18_per_ohm_m_s": {"600 K": 6.8e-05, "900 K": 0.0063}, "undoped_conductivity_over_relaxation_time_by_axis_1e18_per_ohm_m_s": {"best conducting": {"600 K": 9.5e-05, "900 K": 0.0091}, "second": {"600 K": 7.6e-05, "900 K": 0.0069}, "third": {"600 K": 3.1e-05, "900 K": 0.003}}, "undoped_carriers_of_each_sign_per_cm3": {"600 K": 910000000000000.0, "900 K": 1e+17}, "fermi_level_above_the_conduction_band_bottom_eV": {"300 K": [-0.1, -0.04, 0.04, 0.2], "600 K": [-0.26, -0.14, -0.01, 0.19], "900 K": [-0.44, -0.26, -0.07, 0.16]}, "conductivity_mass_in_electron_masses": {"300 K": [0.68, 0.69, 0.72, 0.81], "600 K": [0.76, 0.76, 0.78, 0.88], "900 K": [0.85, 0.85, 0.86, 0.97]}, "seebeck_mass_in_electron_masses": {"300 K": [1.4, 1.4, 1.4, 2.2], "600 K": [1.6, 1.6, 1.7, 1.9], "900 K": [1.7, 1.7, 1.7, 1.7]}, "highest_power_factor_over_relaxation_time_1e10_W_per_m_K2_s": {"300 K": 15, "600 K": 37, "900 K": 52}, "doping_at_that_power_factor_per_cm3": {"300 K": 8e+20, "600 K": 7e+20, "900 K": 7e+20}, "seebeck_coefficient_at_that_power_factor_microvolt_per_K": {"300 K": -73, "600 K": -130, "900 K": -162}, "with_a_coefficient_of_at_least_100_microvolt_per_K": {"highest_power_factor_over_relaxation_time_1e10_W_per_m_K2_s": {"300 K": 10}, "doping_at_that_power_factor_per_cm3": {"300 K": 3e+20}, "seebeck_coefficient_at_that_power_factor_microvolt_per_K": {"300 K": -101}}, "gap_of_these_bands_eV": 1.23}, "ground_state": {"method": "r²SCAN+rVV10", "program": "dft", "energy_above_hull_meV_per_atom": 111, "magnetic_order": "none"}, "notes_on_the_results": {"notes": ["The bands are r²SCAN's, corrected by a fit to HSE06's own levels at 38 k-points. Near the edges the fit misses a point that is left out of it by about 6 meV, on average.", "The bands have a gap of 1.23 eV, against a gap of 0.95 eV in r²SCAN with spin–orbit coupling.", "Within 0.3 eV of their bottom, the conduction bands have minima at a point near k = (0.52, 0, −0.27) (2 valleys), at a point near k = (0.29, 0.41, 0.17) (4 valleys, 0.14 eV higher) and at a point near k = (0.42, 0, 0.17) (2 valleys, 0.23 eV higher). Here k is in the reciprocal axes of the conventional cell. Valleys with a barrier of under 15 meV between them count as one. Where two bands cross, the interpolation can make the crossing look like a valley.", "The sums count the calculated bands' states within 1.2 eV of the band edges, with BoltzTraP2's limit on the Fermi function's argument (fd._FD_XMAX) set to 60. For the second set, our script finds the mean squared velocity at each energy in bins of 0.005 meV, on up to eight randomly shifted k-meshes.", "BoltzTraP2 interpolated the bands from 1,309 k-points that symmetry leaves distinct, and misses further points near the edges by about 1 meV. The crystal's lattice planes lie up to 8.7 Å apart, so each k-point near a band edge was put on a line of 12 across the zone, at right angles to those planes. As a check, the sums were repeated with lines of half as many, and with a Fourier series that is smoother from one line to the next, each time with other random shifts. That changes the given tables of Seebeck coefficients and conductivities by 2% or less, with a coefficient's size taken as at least 86 μV/K and at most 500.", "The undoped crystal's own electrons and holes change the coefficient by 10 μV/K or more up to 10¹⁸ per cm³ at 900 K, and the second set's often at heavier doping and lower temperature too. Those values hang on the gap, and on giving electrons and holes the same relaxation time.", "The undoped values hang on the gap, and the coefficient above all on the assumption that electrons and holes have the same relaxation time. At 600 and 900 K the two sets disagree even in its sign, so the bands alone don't settle it. At 600 K they hold only for a perfect crystal, since a real one's defects can outnumber so few carriers. At 300 K so few carriers cross the gap that they aren't given.", "The highest power factor is sought among the dopings of 10¹⁷ to 10²¹ per cm³ that give the coefficient the carriers' own sign, and leave the Fermi level within 0.5 eV of the gap. At 300 K its coefficient is under 100 μV/K in size, so the carriers' own conduction of heat would leave a poor thermoelectric."]}, "run_times": {"this_property": ["r²SCAN single point, 2 runs (12 atoms): 10 s (36 k-points) and 26 s (150 k-points) on 4 vCPUs (AMD EPYC).", "r²SCAN single point with band energies (12 atoms, 36 k-points, bands at 93 k-points): 12 s on 16 vCPUs (AMD EPYC).", "r²SCAN single point with band energies, 3 runs (12 atoms, 36 k-points): from 12 s (bands at 15 k-points) to 20 s (bands at 31 k-points) on 4 vCPUs (AMD EPYC), summing to 48 s.", "r²SCAN+SOC single point with band energies, 10 runs (12 atoms, 36 k-points): from 21 s (bands at 12 k-points) to 63 s (bands at 78 k-points) on 16 vCPUs (Intel Xeon), summing to 7.2 min.", "Gaussian-process model of a hybrid's correction to the bands, 3 runs: 3 to 4 s each on 4 vCPUs (Intel Xeon), summing to 10 s.", "HSE06+SOC single point with band energies, 2 runs (12 atoms, 12 k-points, light settings): 3.1 min (bands at 12 k-points) and 4.1 min (bands at 18 k-points) on 16 vCPUs (Intel Xeon).", "r²SCAN+SOC single point with band energies, 8 runs (12 atoms, 36 k-points): from 32 s (bands at 99 k-points) to 93 s (bands at 98 k-points) on 16 vCPUs (Intel Xeon), summing to 8.1 min.", "BoltzTraP2, band interpolation and Boltzmann transport, 3 runs (12 atoms, 9 bands): from 14 s to 19 s (both of those: 1,309 irreducible k-points) on 4 vCPUs (Intel Xeon), summing to 50 s.", "BoltzTraP2, band interpolation and search for valleys (12 atoms, 9 bands, 529 irreducible k-points): 5 s on 4 vCPUs (Intel Xeon).", "Together these used 6.2 vCPU-hours."]}}